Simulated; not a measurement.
{"formula": "K2AgMnBr6", "space_group": "C2/m", "property": "magnetic ground state among collinear orders", "method": {"name": "r²SCAN+U+rVV10 (U = 1.7 eV on Mn)", "program": "dft", "known_error": "On oxides and halides with a U in our tests, it told rightly whether a magnet has a net moment or is an antiferromagnet in 158 of 184, missed measured ordered moments by 0.3 μB on average, and gave an order to 10 of 11 that really have none. Its competing phases and elements may have used any of our builds. Put on one zero, their energies agreed within 0.13 meV per atom in nine of ten, but about one magnetic run in fifty ended in another state."}, "notes": ["The moments are spins alone, and a site's is that within a sphere whose radius is about 0.4 of its atom's shortest bond.", "A label such as Br1 counts that element's sites, in the structure's order.", "The polarisation is averaged over about 0.1 eV."], "caution": "Some of these results are doubtful; see the notes after them.", "structure": {"cell": {"a": 12.665, "b": 7.382, "c": 7.596, "beta": 125.13}, "sites": [["K", "4i", 0.2466, 0, 0.7401], ["Ag", "2a", 0, 0, 0], ["Mn", "2d", 0, 0.5, 0.5], ["Br", "4i", 0.2519, 0, 0.1733], ["Br", "8j", 0.0422, 0.2559, 0.3036]], "relaxed_in": "r²SCAN+U+rVV10 (U = 1.7 eV on Mn)", "starting_structure": "a calculated one from the Open Quantum Materials Database"}, "values": {"magnetic_order": "ferromagnetic", "kind_of_order_is_decided_in_this_method": true, "net_moment_μB_per_formula_unit": 4.0, "magnetisation_T": 0.16, "site_moments_μB": {"Ag": -0.18, "Mn": 4.28, "Br1": -0.06, "Br2": -0.05}, "spin_polarisation_at_fermi_level_percent": 100, "whole_band_gap_of_the_insulating_spin_eV": 3.45, "list_of_orders": [{"order": "parallel spins", "energy_meV_per_magnetic_atom": 0}, {"order": "spins opposed in half of the Mn–Mn pairs at 7.33 Å and half at 7.49 Å", "energy_meV_per_magnetic_atom": 79}, {"order": "spins opposed in 3/4 of the Mn–Mn pairs at 7.33 Å and 1/4 at 7.49 Å", "energy_meV_per_magnetic_atom": 82}, {"order": "spins opposed in all of the Mn–Mn pairs at 7.33 Å and none at 7.49 Å", "energy_meV_per_magnetic_atom": 94}]}, "ground_state": {"method": "r²SCAN+U+rVV10", "program": "dft", "energy_above_hull_meV_per_atom": 25}, "notes_on_the_results": {"notes": ["By their coarse meshes of k-points, the list's energies can be several meV off.", "The pairs that Br bridges at over 140° are Ag–Br–Mn at 5.18 Å (154°) and 5.30 Å (161°), all opposed.", "This is the lowest state found from 15 collinear starts. The list's distances and energies, per Mn, are from rougher runs with fewer k-points, on the structure relaxed from parallel spins. With the two compared states relaxed and with the full k-points, the best other state lies 35 meV per Mn higher. The list leaves out further states, from +97 up.", "The best other state has relaxed into a structure that differs from the ground state's by a strain of up to 5.1% and shifts of up to 0.48 Å. A start with parallel spins that is relaxed from there reaches no clearly lower form.", "The electrons with a U may settle in several states, and this is the lowest that a search found in this cell.", "It is a half-metal, with its gap in the minority spin.", "The crystal comes out as a metal with its U, which suits insulators: a U favours moments, and an order of charges or orbitals that would open a gap can be missed."]}}